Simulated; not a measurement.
{"subject": "β-Ga₂O₃ with W on 1.67% of the Ga sites (6.3×10²⁰ cm⁻³)", "series": ["Dopants on 1.67% of the Ga sites of β-Ga₂O₃ (6.3×10²⁰ cm⁻³)", "W on Ga in β-Ga₂O₃"], "host": {"name": "β-Ga₂O₃", "space_group": "C2/m", "conventional_vectors_ang": {"a": [12.256, 0.0, 0.005], "b": [0.0, 3.04, 0.0], "c": [-1.389, 0.0, 5.641]}, "about": "Its lattice was relaxed beforehand in our DFT code, with r²SCAN.", "conduction_edge_at": "Γ", "valence_edge_at": "a point 0.70 Å⁻¹ from Γ"}, "cell": {"about": "One neutral dopant in a periodic cell with the undoped lattice, so the dopants form an ordered array, all of them substitutional, with no pairs, clusters or compensating defects. It doesn't show whether so much can be dissolved, or how much of it would be active in a real sample. In particular, one neutral dopant can't form a negative DX centre by taking another's electron.", "formula": "Ga59O90W", "nearest_dopants_apart_ang": 12.1, "vectors_ang": [[7.517, 7.599, -5.638], [7.517, -7.599, -5.638], [-10.868, 0.0, -5.646]]}, "structure": {"method": "r²SCAN in VASP 6.6.1 (our patched build), on a k-mesh of 3×3×3, through Γ, with our own optimiser. PBEsol first relaxed 9 starts with no symmetry in a cell of 60 atoms: the dopant on each of the 2 distinct sites, and on the best one or two, with its neighbours moved out or in, with a bond broken in either of two ways, and shaken. r²SCAN then relaxed the lowest few there, each with the symmetry that it nearly had, and the best once more with no symmetry and a bond stretched. That search was repeated in a cell of 30 atoms, where free electrons cost more, and its best form, if new, was tried too. The lowest, and up to five others that might be lower at this concentration, were then relaxed in this cell. A form with less symmetry is taken only if it's lower by about 0.03 eV. In r²SCAN, a dopant whose valence differs from the replaced atom's began with a moment, and unless one is given lost it, or was lower without it. A hybrid's own relaxation, which wasn't run, might trap a carrier that this leaves free.", "known_error": "The search can miss a lower form for a dopant with two or more spare electrons. ", "site": "Ga 4i, beside 6 O", "point_group": "m", "keeps_the_site's_symmetry": true, "dopant's_move_ang": 0.03, "bonds_ang": ["O 2.053", "O 2.064", "O 2.064", "O 2.093", "O 2.131", "O 2.131"], "moment_bohr_magnetons": 2.82, "the_replaced_atom's_bonds_ang": ["O 1.938", "O 1.945", "O 1.945", "O 2.012", "O 2.073", "O 2.073"], "atoms_near_the_dopant_ang": ["W 0.000 0.000 0.000", "O 2.007 0.000 0.431", "O -0.375 1.625 1.217", "O -0.375 -1.625 1.217", "O -1.969 0.000 -0.710", "O 0.143 -1.603 -1.397", "O 0.143 1.603 -1.397", "Ga 0.000 3.101 0.021", "Ga 0.000 -3.101 0.021", "Ga -1.762 -1.545 -2.098", "Ga -1.762 1.545 -2.098", "Ga -3.269 0.000 0.641", "Ga 0.120 1.539 2.983", "Ga 0.120 -1.539 2.983", "Ga 2.961 -1.551 0.670", "Ga 2.961 1.551 0.670", "O 1.106 0.000 3.227", "O 2.469 0.000 -2.361", "Ga 1.498 -1.531 -2.691", "Ga 1.498 1.531 -2.691", "O -1.363 0.000 -3.222", "O 1.918 3.044 0.365", "O 1.918 -3.044 0.365", "O -2.745 0.000 2.401", "O -1.908 3.056 -0.676", "O -1.908 -3.056 -0.676"], "other_forms": [{"energy_over_it_eV": 0.86, "site": "Ga 4i, beside 6 O", "point_group": "m", "keeps_the_site's_symmetry": true, "dopant's_move_ang": 0.02, "bonds_ang": ["O 1.930", "O 1.980", "O 2.011", "O 2.011", "O 2.135", "O 2.135"]}]}, "lattice_strain": {"method": "r²SCAN in VASP 6.6.1 (our patched build): the doped cell's stress, less the undoped cell's and corrected for the plane waves' cutoff and the forces left on its atoms, over the host's stiffness. This is the strain that would free the cell, to first order, averaged over the dopant's orientations. It includes the free carriers' own effect. The bands below are at the undoped lattice, and the gap's further change is the undoped host's under this strain, in r²SCAN.", "known_error": "Against measured lattices, for 17 dopants in Si, Ge, diamond, GaAs, GaSb and two oxides, the median error in the strain over the dopants' density was 0.25 Å³, or 9%, with every sign right, which passed our check. In those oxides, Nb's in SrTiO₃ was 1% too large, and Sn's in In₂O₃ 37% too small. It has no layered host. ", "mean_linear_strain_percent": 0.182, "by_axis_percent": {"along a": 0.192, "along b": 0.244, "normal to a and b": 0.111}, "linear_strain_over_the_dopants'_density_ang3": 2.88, "gap's_further_change_eV": -0.042}, "bands": {"method": "Each method is a self-consistent run in VASP 6.6.1 (our patched build) on the structure above, with a Gaussian smearing of 0.08 eV and no spin–orbit coupling. Our own script unfolds its orbitals by projecting them on the host's Bloch states. A doped cell's band edge is where most of the weight of the host's edge state has gone, so the dopant's own states may lie in the gap beyond it. Where the dopant splits degenerate states, an edge or valley is the mean of those that fold onto one k-point of the cell. Changes are from the same cell with no dopant, and an edge's own shift is against the mean potential at the cores of the host's atoms beyond the dopant's neighbours. A share on an atom is that of the weight within all the atoms' spheres. Carriers count as free where over half of their orbital (or 35%, if that gives a whole number of them) lies on the host's few states nearest the edge, or nearly all on its nearest dozen, and the edge itself holds some. Two filled orbitals that share one such state evenly count as one. The plane waves reach 430 eV, with the PAW files Ga_d_GW, O_GW and W_sv. The undoped host's Fermi surface for that many carriers comes from fine k-meshes of its primitive cell, in the same method, at 0 K, and gives the rigid bands' values. The unfolded band's shift and slope at one pair of k-points then give the values with the dopant, and those with the same carriers in a uniform background in its place. Those points lie away from the array's Bragg planes, on HSE06's surface for the nearest of 0.5, 1, 2 or 3 carriers in the cell. An ordered array also slows an orbital just by mixing in the host's states that it folds nearby, as a random alloy wouldn't. So the slope is divided by that which the same mixture of up to 14 of the nearest would have in the rigid bands. The Fermi level and the edges keep the array's repulsion between those states, except among nearly level ones, whose mean is taken. The optical mass is ne²/ε₀ωp², with ωp unscreened, so a measured plasma edge lies lower by about √ε∞. It has no enhancement by phonons. None of these functionals has the carriers' dynamical screening, which narrows a real doped crystal's gap, and only the hybrid has part of their exchange. The absorption edge is the lowest vertical transition that the carriers don't block, whether or not it's allowed, with no excitons or band tails. The band that holds no carriers is taken to shift as its edge does. The array folds host states near the conduction edge onto each other, and the dopant's self-consistent potential mixes them. The scattering potential is the root-mean-square matrix element between those that first become nearly level, about 0.92 eV from the edge and 0.56 Å⁻¹ apart, times the cell's volume. Where a second band is nearly level at the same wavevector, the mean includes the element with it too, which may be zero by symmetry. In the Born approximation the rate of scattering between them goes as its square. It isn't a mobility, and says nothing of scattering between other states. It's left out where the dopant mixes them strongly with further levels. Levels are from the doped cell's valence edge, and their ranges are over the k-points that were run. The dopant's own are the states with over a quarter of their weight on it, within the energies that were looked at.", "known_error": "The masses missed our check against measured plasma energies: for 10 pairs of host and dopant, HSE06's median error was 32%, and the meta-GGAs' 19 to 34%. In HSE06, Mo in In₂O₃ got no mass, and counts as a miss. P in Ge was within 1%, Sn in In₂O₃ about 10% too light, C in GaAs 45% too heavy, and Nb in SrTiO₃ 65% too light. Two labs' masses for Al in ZnO themselves differ by a factor of 1.8. The rise of the absorption edge, or of the Fermi level over the valence edge, missed our check: for 10 donors in oxides and GaN, HSE06's was always above the measured one, by a median of 0.24 eV, or 82%, and the meta-GGAs' by 0.23 to 0.29 eV. It had the right order in 39 of the 41 pairs of one lab's samples that differ by over 0.05 eV. The gap's narrowing by carriers missed our check: for Si in β-Ga₂O₃ and Zn in GaAs, HSE06 gave only about 12% of that inferred from measurements, and the meta-GGAs about 5%. Which of a dopant's carriers are bound, and its own levels, weren't checked against measurements, and one dopant in a cell can't be a mixture of charge states. Mo on 6.25% of In₂O₃'s In sites has no free electrons here in HSE06, though measured Mo-doped films have 2 to 5×10²⁰ cm⁻³. In our tests on F in ZnO and Al in Si, a cutoff of 620 eV with finer grids moved the meta-GGAs' change of gap, Fermi level and mass by at most 1%. For Al in 54 atoms of Si, a finer k-mesh moved HSE06's by 3%, 1% and under 1%. The array's shape matters. For 147 dopants in two shapes of cell, scaled to one concentration, r²SCAN's change of gap differed by a median of 0.012 eV (28% of it), and for one in ten by over 0.04 eV, or more than its own size. Between two shapes of cell, for 120 donors and acceptors in r²SCAN, the dopant's effect on the Fermi level differed by a median of 0.006 eV (2% of its depth), and for one in ten by over 0.04 eV (9%). Its effect on the mass differed by under 4% of the mass for nine in ten. ", "r²SCAN, a meta-GGA": {"k_mesh": "3×3×3, through Γ", "spin": "It was started with a moment, and the array's moments are all parallel. An edge's level is the two spins' mean.", "outcome": "States that aren't host-like lie at the Fermi level and pin it, so each dopant gives about 0.24 free electrons to the host's conduction band, or 1.5×10²⁰ cm⁻³. That is our estimate of what the band holds once it has one Fermi level with those states, whose own levels are held fixed. The run's coarse k-mesh counts 0.16. It's more sensitive still to the dopant's bonds, which are r²SCAN's in every method. ", "moment_bohr_magnetons": {"cell": 2.82, "in_the_dopant's_sphere": 2.15, "in_its_neighbours'": 0.1}, "undoped_gap_eV": 2.964, "gap_change_eV": 0.063, "conduction_edge": {"shift_eV": 0.043, "weight_kept_percent": 86, "on_the_dopant_percent": 6.0, "split_in_the_majority_spin_between": [{"shift_eV": -0.183, "weight_percent": 11}, {"shift_eV": 0.043, "weight_percent": 86}], "minority_spin_over_majority_eV": 0.0}, "valence_edge": {"shift_eV": -0.02, "weight_kept_percent": 99, "on_the_dopant_percent": 0.0, "minority_spin_over_majority_eV": 0.006}, "free_electrons": {"with_the_dopant": {"fermi_level_above_the_conduction_edge_eV": 0.364, "fermi_level_above_the_valence_edge_eV": 3.392, "absorption_edge's_rise_eV": 0.424}, "undoped_with_rigid_bands": {"fermi_level_above_the_conduction_edge_eV": 0.366, "absorption_edge's_rise_eV": 0.366, "optical_mass_in_electron_masses": 0.312, "optical_mass_by_axis": {"along a": 0.316, "along b": 0.316, "normal to a and b": 0.304}, "unscreened_plasma_energy_eV": 0.82, "states_at_the_fermi_level_per_eV_cm3": 6.9e+20}, "rigid_bands'_change_with_spin_orbit_coupling": {"fermi_level's_depth_eV": 0.0, "optical_mass_percent": 0}}, "conduction_band_at_the_level_that_0.5_electrons_for_each_dopant_would_reach": {"slope_over_the_undoped_band's": 0.95, "with_only_the_seven_nearest_put_down_to_the_array": 0.95, "with_the_array's_own_slowing": 0.94, "weight_kept_percent": 92, "on_the_dopant_percent": 4.9, "mostly_in_its_shell": "d", "on_the_replaced_atom_when_undoped_percent": 0.9}, "scattering_potential_for_electrons_eV_ang3": 21.0, "impurity_bands_in_the_gap": [{"spin": "majority", "mean_eV": 2.82, "range_eV": [2.8, 2.82], "filled_percent": 100, "on_the_dopant_percent": 79, "on_its_neighbours_percent": 9, "can_hold_electrons": 1}], "dopant's_own_levels": [{"shell": "d", "lies": "in the gap", "spin": "majority", "mean_eV": 2.82, "range_eV": [2.8, 2.82], "filled_percent": 100, "on_the_dopant_percent": 79}, {"shell": "d", "lies": "in the conduction band", "spin": "majority", "mean_eV": 3.32, "range_eV": [3.25, 3.4], "filled_percent": 92, "on_the_dopant_percent": 76}, {"shell": "d", "lies": "in the conduction band", "spin": "minority", "mean_eV": 5.71, "range_eV": [5.36, 6.07], "filled_percent": 0, "on_the_dopant_percent": 52}], "energies_looked_at_eV": [-1.2, 6.5], "notes": ["The sampled k-points lie too far beyond this Fermi surface to give a mass with the dopant."]}, "TASK, a meta-GGA made for band gaps": {"k_mesh": "3×3×3, through Γ", "spin": "It was started with a moment, and the array's moments are all parallel. An edge's level is the two spins' mean.", "outcome": "It gives no free carriers.", "moment_bohr_magnetons": {"cell": 3.0, "in_the_dopant's_sphere": 2.4, "in_its_neighbours'": 0.0}, "undoped_gap_eV": 4.06, "gap_change_eV": 0.061, "conduction_edge": {"shift_eV": 0.05, "weight_kept_percent": 93, "on_the_dopant_percent": 2.9, "minority_spin_over_majority_eV": 0.008}, "valence_edge": {"shift_eV": -0.011, "weight_kept_percent": 99, "on_the_dopant_percent": 0.0, "minority_spin_over_majority_eV": 0.007}, "gap_between_the_cell's_filled_and_empty_bands_at_the_k_points_run_eV": 0.237, "conduction_band_at_the_level_that_one_electron_for_each_dopant_would_reach": {"slope_over_the_undoped_band's": 0.99, "with_only_the_seven_nearest_put_down_to_the_array": 0.99, "with_the_array's_own_slowing": 0.99, "weight_kept_percent": 98, "on_the_dopant_percent": 0.5, "mostly_in_its_shell": "d", "on_the_replaced_atom_when_undoped_percent": 0.9}, "scattering_potential_for_electrons_eV_ang3": 40.0, "impurity_bands_in_the_gap": [{"spin": "majority", "mean_eV": 3.41, "range_eV": [3.41, 3.42], "filled_percent": 100, "on_the_dopant_percent": 81, "on_its_neighbours_percent": 9, "can_hold_electrons": 1}, {"spin": "majority", "mean_eV": 3.87, "range_eV": [3.86, 3.88], "filled_percent": 100, "on_the_dopant_percent": 79, "on_its_neighbours_percent": 14, "can_hold_electrons": 2}], "dopant's_own_levels": [{"shell": "d", "lies": "in the gap", "spin": "majority", "mean_eV": 3.41, "range_eV": [3.41, 3.41], "filled_percent": 100, "on_the_dopant_percent": 81}, {"shell": "d", "lies": "in the gap", "spin": "majority", "mean_eV": 3.87, "range_eV": [3.86, 3.88], "filled_percent": 100, "on_the_dopant_percent": 79}, {"shell": "d", "lies": "in the conduction band", "spin": "minority", "mean_eV": 7.23, "range_eV": [6.88, 7.58], "filled_percent": 0, "on_the_dopant_percent": 44}], "energies_looked_at_eV": [-1.2, 7.6], "notes": ["The cell's own gap is narrower than that between these edges, since other states lie between them."]}, "LAK, a meta-GGA made for gaps and bonding": {"k_mesh": "3×3×3, through Γ", "spin": "It was started with a moment, and the array's moments are all parallel. An edge's level is the two spins' mean.", "outcome": "States that aren't host-like lie at the Fermi level and pin it, so each dopant gives about 0.12 free electrons to the host's conduction band, or 7.6×10¹⁹ cm⁻³. That is our estimate of what the band holds once it has one Fermi level with those states, whose own levels are held fixed. The run's coarse k-mesh counts 0.08. It's more sensitive still to the dopant's bonds, which are r²SCAN's in every method. ", "moment_bohr_magnetons": {"cell": 2.92, "in_the_dopant's_sphere": 2.26, "in_its_neighbours'": 0.12}, "undoped_gap_eV": 3.245, "gap_change_eV": 0.06, "conduction_edge": {"shift_eV": 0.045, "weight_kept_percent": 88, "on_the_dopant_percent": 5.4, "minority_spin_over_majority_eV": 0.011}, "valence_edge": {"shift_eV": -0.016, "weight_kept_percent": 99, "on_the_dopant_percent": 0.0, "minority_spin_over_majority_eV": 0.008}, "free_electrons": {"with_the_dopant": {"fermi_level_above_the_conduction_edge_eV": 0.229, "fermi_level_above_the_valence_edge_eV": 3.534, "absorption_edge's_rise_eV": 0.285}, "undoped_with_rigid_bands": {"fermi_level_above_the_conduction_edge_eV": 0.231, "absorption_edge's_rise_eV": 0.231, "optical_mass_in_electron_masses": 0.301, "optical_mass_by_axis": {"along a": 0.304, "along b": 0.304, "normal to a and b": 0.294}, "unscreened_plasma_energy_eV": 0.591, "states_at_the_fermi_level_per_eV_cm3": 5.2e+20}}, "conduction_band_at_the_level_that_one_electron_for_each_dopant_would_reach": {"slope_over_the_undoped_band's": 0.99, "with_only_the_seven_nearest_put_down_to_the_array": 0.98, "with_the_array's_own_slowing": 0.98, "weight_kept_percent": 98, "on_the_dopant_percent": 1.0, "mostly_in_its_shell": "d", "on_the_replaced_atom_when_undoped_percent": 0.9}, "scattering_potential_for_electrons_eV_ang3": 31.0, "impurity_bands_in_the_gap": [{"spin": "majority", "mean_eV": 3.0, "range_eV": [2.99, 3.0], "filled_percent": 100, "on_the_dopant_percent": 80, "on_its_neighbours_percent": 9, "can_hold_electrons": 1}], "dopant's_own_levels": [{"shell": "d", "lies": "in the gap", "spin": "majority", "mean_eV": 3.0, "range_eV": [2.99, 3.0], "filled_percent": 100, "on_the_dopant_percent": 80}, {"shell": "d", "lies": "in the conduction band", "spin": "majority", "mean_eV": 3.47, "range_eV": [3.42, 3.52], "filled_percent": 96, "on_the_dopant_percent": 78}, {"shell": "d", "lies": "in the conduction band", "spin": "minority", "mean_eV": 6.49, "range_eV": [6.12, 6.82], "filled_percent": 0, "on_the_dopant_percent": 42}], "energies_looked_at_eV": [-1.2, 6.8], "notes": ["The sampled k-points lie too far beyond this Fermi surface to give a mass with the dopant."]}, "no_result": {"HSE06": "It wasn't run in this cell."}, "agreement": "The methods disagree on the number of free carriers. At the undoped lattice the gap widens in r²SCAN, TASK and LAK."}, "run_times": ["PBEsol relaxation of a doped cell in VASP, 18 runs (30 to 60 atoms): 95 to 850 s each on 8 vCPUs (AMD EPYC, Intel Xeon).", "r²SCAN relaxation of a doped cell in VASP, 14 runs (30 to 150 atoms): 842 to 21,764 s each on 32 vCPUs (AMD EPYC, Intel Xeon).", "r²SCAN relaxation of a doped cell in VASP (30 atoms): 1,098 s on 16 vCPUs (AMD EPYC).", "r²SCAN bands of the doped cell in VASP (150 atoms): 6,325 s on 32 vCPUs (AMD EPYC).", "r²SCAN bands of the undoped cell in VASP (150 atoms): 4,215 s on 32 vCPUs (AMD EPYC).", "TASK bands of the doped cell in VASP (150 atoms): 8,657 s on 32 vCPUs (AMD EPYC).", "TASK bands of the undoped cell in VASP (150 atoms): 3,076 s on 32 vCPUs (Intel Xeon).", "LAK bands of the doped cell in VASP (150 atoms): 8,552 s on 32 vCPUs (AMD EPYC).", "LAK bands of the undoped cell in VASP (150 atoms): 3,774 s on 32 vCPUs (AMD EPYC).", "r²SCAN stress of the doped cell in VASP (150 atoms): 10,808 s on 32 vCPUs (Intel Xeon).", "r²SCAN stress of the undoped cell in VASP (150 atoms): 4,655 s on 32 vCPUs (AMD EPYC)."]}